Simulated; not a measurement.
{"formula": "TiPN3", "space_group": "C2/c", "property": "refractive index and optical absorption", "method": {"name": "r²SCAN by independent particles, moved to HSE06's gap, without excitons, local fields, phonons or spin–orbit coupling", "program": "dft", "known_error": "In our tests on 54 crystals with direct gaps over 1.2 eV, it missed the refractive index measured below the gap by 3% on average, while Abbe numbers were about a quarter too high, and absorption near the edge was often only half the measured."}, "notes": ["The onsets share the error of HSE06's gap. In our tests on 150 semiconductors to which it gave 1 to 4 eV, HSE06 missed the measured gap by 0.3 eV on average, and was up to about 1 eV too narrow in ionic ones.", "Coordinates of k are in the reciprocal axes of the conventional cell."], "caution": "Some of these results are doubtful; see the notes after them.", "structure": {"cell": {"a": 9.349, "b": 8.65, "c": 4.965, "beta": 101.72}, "sites": [["Ti", "4e", 0, 0.104, 0.25], ["Ti", "4e", 0, 0.7156, 0.25], ["P", "8f", 0.2004, 0.413, 0.2936], ["N", "8f", 0.12, 0.0953, 0.6386], ["N", "8f", 0.1197, 0.2656, 0.1309], ["N", "8f", 0.1455, 0.4355, 0.5913]], "relaxed_in": "r²SCAN", "starting_structure": "a calculated one from the Materials Project"}, "values": {"refractive_index_at_long_wavelengths": 2.87, "electronic_permittivity": 8.26, "refractive_index_at_589_nm": 3.29, "refractive_index_at_589_nm_by_polarisation": {"at 9° from a": 3.11, "along b": 3.22, "nearly perpendicular to the ab plane": 3.51}, "birefringence_at_long_wavelengths": 0.258, "birefringence_at_589_nm": 0.395, "abbe_number": null, "onset_of_direct_absorption_at_1_per_μm_eV": 2.35, "onset_above_band_gap_eV": 0.69, "onset_of_direct_absorption_at_10_per_μm_eV": 2.67, "direct_absorption_at_589_nm_per_μm": 0.066, "efficiency_of_an_ideal_solar_cell_0.5_μm_thick_by_direct_absorption_percent": 11.3}, "ground_state": {"method": "r²SCAN", "program": "dft", "energy_above_hull_meV_per_atom": 76, "magnetic_order": "none"}, "notes_on_the_results": {"notes": ["Every transition is moved up by 0.86 eV, which makes the least direct gap 2.10 eV, as in HSE06. The band gap in HSE06 is 1.66 eV, and without phonons nothing is absorbed between the two.", "The transition across r²SCAN's least direct gap, at the zone-boundary point k = (1, 0, 0), is weak: its Kane energy 2|p|²/m is 0.04 eV, as a mean over polarisations. That is summed over the 2 transitions within about 0.03 eV of the lowest. No transition at that point up to 3.0 eV higher has a mean Kane energy of 1 eV.", "Some polarisation reaches 1 per μm at 2.29 eV, and at 2.38 eV all of them do, a spread of 0.09 eV. The first polarisation lies at 3° from a and the last nearly perpendicular to the ab plane, 81° apart.", "Up to 9 eV, the mean ε₂, smoothed, has peaks of 9.8 at 3.5 eV and 7.2 at 7.0 eV.", "Light of 589 nm lies above the direct gap, so the index there is the real part of a complex one, which we haven't tested and which can change fast with the wavelength. The mean index rises by 0.5587 from 656 to 486 nm, for an Abbe number of 4.1, which doesn't count, since the crystal absorbs at or near those wavelengths.", "Sunlight (AM1.5G) offers 23.7 mA/cm² above the band gap of 1.66 eV, of which a film 500 nm thick on a mirror, with no reflection at its front, absorbs 9.2 by direct transitions. With only the radiative loss of a perfect absorber with that gap, a film's efficiency would be 11.3%. With so indirect a gap a real film also absorbs with a phonon's help, as silicon does, and could be far more efficient.", "The remaining notes are on the crystal's structure and ground state.", "Started from a learned potential's guess instead, DFT relaxes the crystal into another form, with space group C2/c and 10.47 Å³ per atom, which is 76 meV per atom lower.", "The crystal lies 76 meV per atom above another structure of this formula, one from our own calculations in space group C2/c too but with its atoms arranged differently.", "At its size, the gap in r²SCAN is typically 20 to 40% too narrow, by our tests, and can be under half the real one."]}, "run_times": {"this_property": ["HSE06 single point with band energies (20 atoms, 75 k-points, bands at 4 k-points): 25 s on 16 vCPUs (AMD EPYC).", "r²SCAN single point with independent-particle optics, 2 runs (20 atoms, 180 k-points): 10 s (1 k-point for the optics, 45 empty bands) and 3.7 min (69 empty bands) on 16 vCPUs (AMD EPYC).", "Together these used 69 vCPU-minutes."]}}